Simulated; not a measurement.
{"formula": "YAl3", "space_group": "P6_3/mmc", "property": "relaxed structure and ground state", "method": {"name": "SCAN", "program": "VASP 6.6.1", "in_general": "The crystal is relaxed with density functional theory in VASP, a plane-wave PAW code, using SCAN, a meta-GGA functional, with spin. DFT starts from a learned potential's guess (PET-MAD or PET-OMat) where that lies near the starting structure, and from the starting structure too where the guess goes far. A few collinear magnetic orders are tried wherever a moment survives, and the relaxation keeps the starting symmetry unless such an order lowers it. All this is at 0 K, for perfectly ordered crystals, without zero-point energy, spin–orbit coupling, a Hubbard U or long-range dispersion forces. VASP gives the energies, forces and stresses, and our own optimiser moves the atoms and the cell, with the stress corrected for the finite cutoff."}, "values": {"volume_Å3_per_atom": 19.52, "density_g_per_cm3": 3.61, "formation_energy_eV_per_atom": -0.463, "band_gap_eV": 0.0, "magnetic_order": "none"}, "structure": {"cell": {"a": 6.302, "c": 4.54}, "sites": [["Y", "2c", "1/3", "2/3", 0.25], ["Al", "6h", 0.8546, 0.7092, 0.25]], "relaxed_in": "SCAN", "starting_structure": "a calculated one from the Materials Project", "before_relaxation": {"space_group": "P6_3/mmc", "cell": {"a": 6.266, "c": 4.595}, "sites": [["Y", "2c", "1/3", "2/3", 0.25], ["Al", "6h", 0.8548, 0.7096, 0.25]]}}, "notes_on_the_results": {"notes": ["Relaxed YAl₃: space group P6_3/mmc, 8 atoms in the primitive cell, 19.52 Å³ per atom, 3.61 g/cm³", "Neighbours: Y has 12 Al (6 at 3.06 and 6 at 3.16 Å) [anticuboctahedron]. Al has 6 Al (2 at 2.75 and 4 at 2.77 Å) and 4 Y (2 at 3.06 and 2 at 3.16 Å).", "Formation energy: −0.463 eV per atom, from hcp Y (space group P6_3/mmc, ferromagnetic in SCAN, unlike the real metal) and fcc Al (space group Fm-3m).", "Magnetism: no moments survive from a start with parallel spins.", "Band gap (SCAN): none, so it is a metal. The density of states at the Fermi level, averaged over about 0.1 eV, is 0.31 per eV per atom."]}, "run_times": {"this_calculation": ["VASP, SCAN single point, 2 runs (8 atoms): 87 s (36 k-points, spin-polarised, light settings) and 91 s (441 k-points) on 4 vCPUs (Intel Xeon).", "The learned potential PET-OMat, finite-difference Hessian to precondition DFT's relaxation, 2 runs (8 atoms): 11 to 13 s each on 4 vCPUs (Intel Xeon).", "VASP, SCAN relaxation (8 atoms, 175 k-points, 3 steps): 3.1 min on 4 vCPUs (Intel Xeon).", "VASP, SCAN relaxation (8 atoms, 441 k-points, 4 steps): 3.1 min on 16 vCPUs (Intel Xeon).", "VASP, SCAN single point with band energies (8 atoms, 441 k-points, bands at 96 k-points): 4.0 min on 4 vCPUs (Intel Xeon).", "Together these used 91 vCPU-minutes."]}}